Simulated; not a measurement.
{"formula": "Li3YBi2", "space_group": "P-3m1", "property": "plasma frequency and Fermi velocity", "method": {"name": "r²SCAN", "program": "The DFT code and BoltzTraP2 26.3.1", "known_error": "In our tests on 28 metals, its plasma frequencies missed the measured ones by 13% in the median and were mostly too high, most of all in the magnets Fe and FeSn, at 1.7 and 2.6 times the measured."}, "caution": "Some of these results are doubtful; see the notes after them.", "values": {"plasma_frequency_eV": null, "rms_fermi_velocity_1e5_m_per_s": null, "resistivity_times_mean_free_path_1e-16_ohm_m2": null}, "structure": {"cell": {"a": 4.633, "c": 7.323}, "sites": [["Li", "1a", 0, 0, 0], ["Li", "2d", "1/3", "2/3", 0.1478], ["Y", "1b", 0, 0, 0.5], ["Bi", "2d", "1/3", "2/3", 0.7472]], "relaxed_in": "r²SCAN", "starting_structure": "a calculated one from the Materials Project"}, "ground_state": {"method": "r²SCAN", "program": "dft", "energy_above_hull_meV_per_atom": 0, "magnetic_order": "none"}, "notes_on_the_results": {"notes": ["BoltzTraP2 interpolated the bands from 506 irreducible k-points. The sums over the Fermi surface are at 300 K, without spin–orbit coupling. The plasma frequency is Drude's, unscreened. All electrons are taken to have one mean free path λ, which isn't calculated. Correlations that make electrons heavier are left out. The figures below failed a check, so they are only a guide, and aren't given as values.", "The plasma frequency is 0.24 eV in the ab plane and 0.42 along c, with a root mean square of 0.31. The root-mean-square velocity is 2.60 × 10⁵ m/s.", "The resistivity times λ is 2000 × 10⁻¹⁶ Ω m² in the ab plane and 967 along c, with a harmonic mean of 1500. A product of over 999 isn't given as a value, since it is only rough, and the k-mesh's noise can make it far too low.", "With under 0.02 states per eV and atom at the Fermi level the sums are unsure, since the k-meshes may miss or misjudge such small pockets of carriers. The valence and conduction bands overlap by next to nothing, if at all, so the number of carriers depends strongly on the temperature.", "The remaining notes are on the crystal's structure and ground state.", "The ground state's bands, in r²SCAN, touch or overlap only slightly, and that functional can close a real gap.", "Spin–orbit coupling takes the ground state's density of states at the Fermi level from 0.02 to 0.07 per eV per atom."]}, "run_times": {"this_property": ["r²SCAN single point with band energies, 2 runs (6 atoms, 450 k-points): 8 s (bands at 80 k-points) and 10 s (bands at 173 k-points) on 4 vCPUs (AMD EPYC).", "r²SCAN single point with band energies, 3 runs (6 atoms, 450 k-points): from 6 s (bands at 320 k-points) to 12 s (bands at 506 k-points) on 16 vCPUs (AMD EPYC), summing to 26 s.", "BoltzTraP2, band interpolation and Boltzmann transport, 3 runs (6 atoms, 4 bands): from 4 s (80 irreducible k-points) to 6 s (506 irreducible k-points) on 4 vCPUs (AMD EPYC), summing to 14 s.", "Together these used 9.1 vCPU-minutes."]}}